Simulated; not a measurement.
{"formula": "Ba2Rh2Ga", "space_group": "R-3m", "property": "relaxed structure and formation energy", "method": {"name": "r²SCAN+rVV10", "program": "dft", "known_error": "On layered crystals in our tests, it missed measured formation enthalpies by 0.08 eV per atom and volumes by 1.9% on average. Its competing phases and elements may have used any of our builds. Put on one zero, their energies agreed within 0.13 meV per atom in nine of ten, but about one magnetic run in fifty ended in another state."}, "notes": ["A learned potential took the relaxation's first steps, and DFT finished it. No distortion of lower symmetry was looked for, except any that an order of spins or orbitals brings, so the crystal may be unstable against one.", "The hull is built from a list of measured and predicted phases of these elements, in the same method. Most of those were relaxed by a learned potential and then loosely by DFT, which in a few left the potential's cell as it was.", "In our tests the cohesive energies of 22 transition metals missed by 0.4 eV per atom on average, and a compound carries its elements' errors in proportion.", "The states at the Fermi level are averaged over about 0.1 eV.", "The formation energy is relative to bcc Ba, fcc Rh and α-Ga.", "Our list of phases has no other structure of this formula, so none was compared."], "caution": "Some of these results are doubtful; see the notes after them.", "structure": {"cell": {"a": 4.359, "c": 28.316}, "sites": [["Ba", "6c", 0, 0, 0.4223], ["Rh", "6c", 0, 0, 0.3143], ["Ga", "3a", 0, 0, 0]], "relaxed_in": "r²SCAN+rVV10", "before_relaxation": {"source": "a calculated one from the Alexandria database", "space_group": "R-3m", "cell": {"a": 4.413, "c": 29.534}, "sites": [["Ba", "6c", 0, 0, 0.4203], ["Rh", "6c", 0, 0, 0.3143], ["Ga", "3a", 0, 0, 0]]}}, "values": {"formation_energy_eV_per_atom": -0.458, "energy_above_hull_meV_per_atom": 16, "cohesive_energy_eV_per_atom": 4.28, "band_gap_eV": 0.0, "states_at_fermi_level_per_eV_per_atom": 0.33, "unenhanced_sommerfeld_coefficient_mJ_per_K2_per_mol_of_atoms": 0.78, "density_g_per_cm3": 5.88, "volume_Å3_per_atom": 31.06, "magnetic_order": "ferromagnetic", "kind_of_order_is_decided_in_this_method": false, "net_moment_μB_per_formula_unit": 0.7, "dimensions_of_bonding": 2, "is_polar": false, "nearest_neighbours_Å": {"Rh–Ga": 2.57, "Ba–Rh": 3.06}, "neighbours": {"Ba": "4 Rh (1 at 3.06 and 3 at 3.20 Å)", "Rh": "3 Ga at 2.57 Å, 3 Rh at 2.74 Å and 4 Ba (1 at 3.06 and 3 at 3.20 Å)", "Ga": "6 Rh at 2.57 Å"}, "shortest_distances_of_other_pairs_Å": {"Ba–Ga": 3.56}, "lowest_mixture_of_other_formulas": [{"formula": "BaRh3Ga2", "space_group": "P6/mmm", "share_of_atoms": 0.6, "formation_energy_eV_per_atom": -0.662, "structure_is_from": "Alexandria"}, {"formula": "Ba3Rh", "space_group": "C2/m", "share_of_atoms": 0.4, "formation_energy_eV_per_atom": -0.191, "structure_is_by_analogy": true}], "energy_above_that_mixture_meV_per_atom": 16}, "notes_on_the_results": {"notes": ["In a separate calculation of its elastic constants at 0 K, a strain lowered the structure's energy, so it came out mechanically unstable. These values are for it undistorted.", "The strongest bonds, judged by their lengths, form layers, and the shortest contact between those is Ba–Ba at 4.40 Å.", "The magnetic order is undecided, since a rougher run with opposed spins, which are slight within the atomic spheres, ended near or below parallel spins and wasn't followed up. DFT often gives a metal weak moments that the real one lacks, so this one's may not be real.", "The Ba–Ba contact of 4.40 Å isn't counted as a bond, but is at most 5% longer than the bonds in Ba metal, so the crystal's bonding may well be three-dimensional after all."]}, "run_times": {"relaxation_and_ground_state": ["The learned potential PET-MAD, first guess at the structure, which DFT may not use (5 atoms): 18 s on 4 vCPUs (AMD EPYC).", "r²SCAN+rVV10 single point, 7 runs: from 5 s (5 atoms, 256 k-points, light settings) to 27 s (5 atoms, 722 k-points, spin-polarised) on 4 vCPUs, summing to 93 s.", "r²SCAN+rVV10 single point, 3 runs (spin-polarised, light settings): from 4 s (5 atoms, 256 k-points) to 22 s (10 atoms, 128 k-points) on 16 vCPUs, summing to 36 s.", "r²SCAN+rVV10 relaxation, 2 runs (5 atoms, 338 k-points, 6 steps): 15 s and 24 s (spin-polarised) on 4 vCPUs.", "r²SCAN+rVV10 single point with band energies (5 atoms, 722 k-points, bands at 156 k-points, spin-polarised): 51 s on 4 vCPUs (Intel Xeon Platinum 8488C).", "Together these used 23 vCPU-minutes."]}}